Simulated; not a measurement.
{"formula": "Ti2RhAl", "space_group": "I4/mmm", "property": "magnetic ground state among collinear orders", "method": {"name": "r²SCAN", "program": "dft", "known_error": "On metals with no moment on V to Ni or in an f shell in our tests, it told rightly whether a magnet has a net moment or is an antiferromagnet in 4 of 7, gave moments to 7 of 18 that have no magnetic order, and made weak magnets' moments several times too large. Its competing phases and elements may have used any of our builds. Put on one zero, their energies agreed within 0.13 meV per atom in nine of ten, but about one magnetic run in fifty ended in another state."}, "notes": ["The moments are spins alone, and a site's is that within a sphere whose radius is about 0.4 of its atom's shortest bond.", "A label such as Ti1 counts that element's sites, in the structure's order.", "r²SCAN can give a metal moments that are too large, or that the real one lacks, and can choose the wrong order."], "caution": "Some of these results are doubtful; see the notes after them.", "structure": {"cell": {"a": 4.24, "c": 13.612}, "sites": [["Ti", "4c", 0, 0.5, 0], ["Ti", "4e", 0, 0, 0.1319], ["Rh", "4d", 0, 0.5, 0.25], ["Al", "4e", 0, 0, 0.3596]], "relaxed_in": "r²SCAN", "starting_structure": "a calculated one from the Alexandria database"}, "values": {"magnetic_order": "antiferromagnetic", "kind_of_order_is_decided_in_this_method": true, "net_moment_μB_per_formula_unit": 0.0, "site_moments_μB": {"Ti1": [0.74, -0.74]}, "list_of_orders": [{"order": "the ground state's order (spins opposed in all of the Ti1–Ti1 pairs at 3.00 Å and all at 6.79 Å)", "energy_meV_per_magnetic_atom": -47}, {"order": "spins opposed in all of the Ti1–Ti1 pairs at 3.00 Å and none at 6.79 Å", "energy_meV_per_magnetic_atom": -27}, {"order": "spins opposed in none of the Ti1–Ti1 pairs at 3.00 Å, all of the Ti2–Ti2 pairs at 4.39 Å and all of the Ti1–Ti1 pairs at 6.79 Å", "energy_meV_per_magnetic_atom": -7.7}, {"order": "parallel spins", "energy_meV_per_magnetic_atom": 0}]}, "ground_state": {"method": "r²SCAN", "program": "dft", "energy_above_hull_meV_per_atom": 64}, "notes_on_the_results": {"notes": ["By their coarse meshes of k-points, the list's energies can be several meV off.", "Spins are opposed in all of the Ti1–Ti1 pairs at 3.00 Å and in none at 4.24 Å. The spins form alternating (101) layers, 2.0 Å apart.", "This is the lowest state found from 13 collinear starts. The list's distances and energies, per magnetic atom, are from rougher runs with fewer k-points, on the structure relaxed from parallel spins. With the two compared states relaxed and with the full k-points, this state lies 46 meV per magnetic atom below parallel spins. The list leaves out further states, from −0.8 up. The atoms that count as magnetic here are half of the Ti."]}}